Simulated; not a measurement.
{"formula": "In6S7", "space_group": "P2_1/m", "property": "relaxed structure and ground state", "method": {"name": "PBE0", "program": "dft", "in_general": "The crystal is relaxed with density functional theory in a plane-wave PAW code, using PBE0, a hybrid functional with a quarter of exact exchange, with spin. DFT starts from a learned potential's guess (PET-MAD or PET-OMat) where that lies near the starting structure, and from the starting structure too where the guess goes far. A few collinear magnetic orders are tried wherever a moment survives, and the relaxation keeps the starting symmetry unless such an order lowers it. All this is at 0 K, for perfectly ordered crystals, without zero-point energy, spin–orbit coupling, a Hubbard U or long-range dispersion forces. Here r²SCAN relaxes each crystal first and searches its magnetic orders. PBE0 then relaxes it again on a coarser k-mesh, and its energy is corrected to the usual mesh by the change that r²SCAN shows between the two. In HSE06, where we tested it, that leaves an error of about 2 meV per atom in an insulator, and up to 20 in a metal. Where both functionals give a crystal no moments and a gap of over 0.15 eV, and r²SCAN shows that the coarser mesh displaces its structure, that is corrected in the same way.", "caveats": ["Here k is in the reciprocal axes of the conventional cell. PBE0 is meant for wide gaps. In our tests, those that it put under 5 eV were 0.5 eV too wide on average, though ZnO's and AgCl's were a little too narrow."]}, "values": {"volume_Å3_per_atom": 23.49, "density_g_per_cm3": 4.97, "formation_energy_eV_per_atom": -0.636, "band_gap_eV": 1.55, "least_direct_gap_eV": 1.55, "magnetic_order": "none"}, "structure": {"cell": {"a": 9.164, "b": 3.905, "c": 17.453, "beta": 102.12}, "sites": [["In", "2e", 0.0235, 0.25, 0.1022], ["In", "2e", 0.0767, 0.25, 0.6255], ["In", "2e", 0.328, 0.25, 0.9686], ["In", "2e", 0.4803, 0.25, 0.7779], ["In", "2e", 0.6437, 0.25, 0.453], ["In", "2e", 0.8192, 0.25, 0.6857], ["S", "2e", 0.1163, 0.25, 0.851], ["S", "2e", 0.1693, 0.25, 0.4993], ["S", "2e", 0.2322, 0.25, 0.2302], ["S", "2e", 0.5361, 0.25, 0.0881], ["S", "2e", 0.5604, 0.25, 0.589], ["S", "2e", 0.7471, 0.25, 0.3241], ["S", "2e", 0.8319, 0.25, 0.9669]], "relaxed_in": "PBE0", "starting_structure": "a measured one from the Crystallography Open Database", "before_relaxation": {"space_group": "P2_1/m", "cell": {"a": 9.09, "b": 3.887, "c": 17.192, "beta": 101.95}, "sites": [["In", "2e", 0.0213, 0.25, 0.1044], ["In", "2e", 0.0662, 0.25, 0.6214], ["In", "2e", 0.3281, 0.25, 0.9682], ["In", "2e", 0.4704, 0.25, 0.7747], ["In", "2e", 0.6447, 0.25, 0.4535], ["In", "2e", 0.8181, 0.25, 0.6889], ["S", "2e", 0.1174, 0.25, 0.8461], ["S", "2e", 0.1654, 0.25, 0.4947], ["S", "2e", 0.2403, 0.25, 0.2283], ["S", "2e", 0.5359, 0.25, 0.0895], ["S", "2e", 0.5562, 0.25, 0.5906], ["S", "2e", 0.7563, 0.25, 0.3257], ["S", "2e", 0.8311, 0.25, 0.9675]]}}, "measured": ["Measured at an unlisted temperature: a = 9.090 Å, b = 3.887 Å, c = 17.192 Å and β = 101.95° (Hogg and Duffin, Acta Crystallographica 23, 111, 1967; COD 2310405). The relaxed volume is 2.8% larger. In the measured cell, the relaxed fractional coordinates put every atom within 0.11 Å of its measured place."], "notes_on_the_results": {"notes": ["Relaxed In₆S₇: space group P2_1/m, 26 atoms in the primitive cell, 23.49 Å³ per atom, 4.97 g/cm³", "Neighbours: In1, In3 and In5 have 6 S at 2.51 to 2.81 Å [InS₆ octahedron, uneven bonds, angles 84 to 99°]. In2 and In6 have 3 S at 2.52 to 2.61 Å and 1 In at 2.78 Å [InS₃, with angles of 90, 97, 99 and 100°]. In4 has 7 S at 3.07 to 3.52 Å [1 more S at 3.81 Å]. S1 has 3 In (1 at 2.51 and 2 at 2.56 Å). S2 has 3 In (1 at 2.52 and 2 at 2.62 Å). S3 has 5 In (2 at 2.55, 1 at 2.62 and 2 at 3.31 Å). S4 and S6 have 5 In (3 at 2.51 to 2.62 and 2 at 3.07 to 3.13 Å). S5 has 5 In (4 at 2.61 to 2.70 and 1 at 3.52 Å). S7 has 5 In (1 at 2.63, 2 at 2.77 and 2 at 2.81 Å).", "Formation energy: −0.636 eV per atom, from tetragonal In (space group I4/mmm) and orthorhombic S₈ (space group Fddd).", "Magnetism: no moments.", "r²SCAN had relaxed the crystal to 23.43 Å³ per atom.", "Band gap (PBE0): 1.55 eV, direct, at the zone-boundary point k = (0, 0, 0.5). On this structure r²SCAN's gap is 0.58 eV, and direct. Here k is in the reciprocal axes of the conventional cell. PBE0 is meant for wide gaps. In our tests, those that it put under 5 eV were 0.5 eV too wide on average, though ZnO's and AgCl's were a little too narrow."]}, "run_times": {"this_calculation": ["The learned potential PET-MAD, first guess at the structure, which DFT may not use (26 atoms): 12 s on 4 vCPUs (Intel Xeon).", "r²SCAN single point, 2 runs (26 atoms): 10 s (16 k-points, spin-polarised) and 27 s (96 k-points) on 16 vCPUs.", "r²SCAN single point (26 atoms, 18 k-points): 10 s on 4 vCPUs (AMD EPYC).", "r²SCAN relaxation, 2 runs (26 atoms): 17 s (72 k-points, 2 steps) and 21 s (36 k-points, 8 steps) on 16 vCPUs (AMD EPYC).", "PBE0 relaxation (26 atoms, 18 k-points, 9 steps): 3.7 min on 32 vCPUs (Intel Xeon).", "r²SCAN single point with band energies, 2 runs (26 atoms, 48 k-points): 9 s (bands at 18 k-points) and 21 s (bands at 81 k-points) on 16 vCPUs (AMD EPYC).", "PBE0 single point (26 atoms, 30 k-points): 32 s on 32 vCPUs (AMD EPYC).", "PBE0 single point with band energies (26 atoms, 30 k-points, bands at 2 k-points): 47 s on 32 vCPUs (AMD EPYC).", "Together these used 3.2 vCPU-hours."]}}